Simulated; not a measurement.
{"formula": "YSb", "space_group": "Fm-3m", "property": "relaxed structure and ground state", "method": {"name": "SCAN", "program": "VASP 6.6.1", "in_general": "The crystal is relaxed with density functional theory in VASP, a plane-wave PAW code, using SCAN, a meta-GGA functional, with spin. DFT starts from a learned potential's guess (PET-MAD or PET-OMat) where that lies near the starting structure, and from the starting structure too where the guess goes far. A few collinear magnetic orders are tried wherever a moment survives, and the relaxation keeps the starting symmetry unless such an order lowers it. All this is at 0 K, for perfectly ordered crystals, without zero-point energy, spin–orbit coupling, a Hubbard U or long-range dispersion forces. VASP gives the energies, forces and stresses, and our own optimiser moves the atoms and the cell, with the stress corrected for the finite cutoff."}, "values": {"volume_Å3_per_atom": 29.76, "density_g_per_cm3": 5.88, "formation_energy_eV_per_atom": -1.295, "band_gap_eV": 0.0, "magnetic_order": "none"}, "structure": {"cell": {"a": 6.198}, "sites": [["Y", "4a", 0, 0, 0], ["Sb", "4b", 0.5, 0.5, 0.5]], "relaxed_in": "SCAN", "starting_structure": "a measured one from the Crystallography Open Database", "before_relaxation": {"space_group": "Fm-3m", "cell": {"a": 6.164}, "sites": [["Y", "4a", 0, 0, 0], ["Sb", "4b", 0.5, 0.5, 0.5]]}}, "measured": ["Measured at an unlisted temperature: a = 6.164 Å (Schmidt and McMasters, Journal of the Less-Common Metals 21, 415, 1970; COD 1539216). The relaxed volume is 1.7% larger."], "notes_on_the_results": {"notes": ["Relaxed YSb: space group Fm-3m, 2 atoms in the primitive cell, 29.76 Å³ per atom, 5.88 g/cm³", "Neighbours: Y has 6 Sb at 3.10 Å [octahedron]. Sb has 6 Y at 3.10 Å [octahedron].", "Formation energy: −1.295 eV per atom, from hcp Y (space group P6_3/mmc, ferromagnetic in SCAN, unlike the real metal) and rhombohedral Sb (space group R-3m).", "Magnetism: no moments. No lower state came from starting with parallel spins.", "Band gap (SCAN): none, so it is a metal. Its electrons could fill whole bands, but these overlap the next by at least 0.95 eV. The density of states at the Fermi level, averaged over about 0.1 eV, is 0.12 per eV per atom."]}, "run_times": {"this_calculation": ["VASP, SCAN single point, 3 runs (2 atoms, light settings): from 29 s (9×9×9 k-mesh) to 51 s (9×9×9 k-mesh, spin-polarised) on 4 vCPUs (AMD EPYC), summing to 1.9 min.", "The learned potential PET-OMat, finite-difference Hessian to precondition DFT's relaxation, 2 runs (2 atoms): 8 to 10 s each on 4 vCPUs.", "VASP, SCAN relaxation, 2 runs (2 atoms, 3 steps): 1.7 min (9×9×9 k-mesh) and 2.0 min (12×12×12 k-mesh) on 4 vCPUs (AMD EPYC).", "VASP, SCAN single point with band energies (2 atoms, 9×9×9 k-mesh, bands at 72 k-points): 65 s on 4 vCPUs (AMD EPYC).", "Together these used 28 vCPU-minutes."]}}